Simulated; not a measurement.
{"formula": "La2Pd2Ag", "space_group": "P4/mbm", "property": "Bader charges", "method": {"name": "r²SCAN, with Bader's analysis of the density", "program": "our DFT code", "known_error": "In our tests on over 100 crystals, our DFT code's and VASP's mean charges of an element differed by 0.01 e in the median, and by about 0.3 e at most, in perchlorates, where our DFT code's match a calculation with all the electrons."}, "notes": ["A Bader charge is not an oxidation state: in a salt it's usually smaller, and in an alloy it also counts how the atoms share the space.", "Our own script averages the atoms' charges, and gives any maximum of the density on a bond between two like atoms of a non-metal or metalloid to those atoms.", "Electrons between the atoms, as in an electride, count as an atom's unless the density has a maximum there."], "structure": {"cell": {"a": 7.849, "c": 3.931}, "sites": [["La", "4g", 0.1749, 0.6749, 0], ["Pd", "4h", 0.3714, 0.8714, 0.5], ["Ag", "2b", 0, 0, 0.5]], "relaxed_in": "r²SCAN", "starting_structure": "a calculated one from the Alexandria database"}, "values": {"mean_charges_e": {"La": 1.47, "Pd": -1.14, "Ag": -0.65}, "mean_basin_volumes_Å3": {"La": 22.3, "Pd": 24.6, "Ag": 27.3}}, "ground_state": {"method": "r²SCAN", "program": "our DFT code", "energy_above_hull_meV_per_atom": 10, "magnetic_order": "none"}, "run_times": {"this_property": ["Our DFT code, r²SCAN single point with Bader charges (10 atoms, 400 k-points): 39 s on 4 vCPUs (AMD EPYC)."]}}